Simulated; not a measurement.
{"material": "amorphous Si₀.₉Ge₀.₁O₂ on Si", "family": "amorphous insulators on silicon, germanium and other cubic channels", "design": {"channel": "Si", "host": "Si", "guest": "Ge", "share": 0.1, "nitrogen": 0}, "what": "one periodic stack of amorphous Si₀.₉Ge₀.₁O₂ and Si(001), with two interfaces", "formula": "Ge4O100Si126", "method": "A stack is periodic, with two abrupt interfaces on Si(001), and has no native oxide, interlayer, hydrogen or fixed charge. The insulator has just enough extra anions to take the electrons of the faces' cut bonds. The insulator was melted and quenched between the faces by the learned potential PET-MAD, with every mass set to 25 u, under restraints that keep the channel whole, its back bonds free of anions, the anions apart and the film unpolarised. Then r²SCAN relaxed it for up to about eight steps at one k-point, with the channel's inner planes held, and lined up the two sides by the potentials at their atoms. The insulator's edges are medians over 6 cells of the glass alone, which PET-MAD quenched and r²SCAN relaxed. They are from PBE0 with 1/ε∞ of exact exchange, in one snapshot of PET-MAD's zero-point and 300 K vibrations. The channel's edges are HSE06's at r²SCAN's lattice, with the valence edge raised as spin–orbit coupling raises r²SCAN's. The code is our DFT code, but for the channel's lattice and spin–orbit shift and the glass's ε∞, which are VASP's.", "check_against_measurements": {"summary": "This method failed its check, against internal photoemission from one group on 12 channels and photoemission from seven groups on silicon. Between channels, a change in the insulator's conduction edge over the channel's valence edge was 0.68 eV off (root mean square), where 0.5 was allowed and predicting no change gives 0.70. A change of insulator was 0.69 eV off for electrons, against 0.64, and 0.87 for holes, against 0.92. Without silica, both were about twice as far off as predicting no change. Against internal photoemission, the conduction edges of insulators other than silica lay 0.5 eV too low on silicon, on average, and 0.5 eV too high on germanium. Barriers for holes were 0.7 eV too high on average, and Al₂O₃'s and HfO₂'s on silicon 0.9 to 2.3 eV too high. Nine of the alloy channels weren't compared, SiGe among them. The channel's gap, which the barrier for electrons subtracts, is unchecked, as are the density, the permittivity and the bonds.", "properties": {}}, "caveats": ["The potential feels no long-range field, and it sets where the ions near the interface end up, and so the interface's dipole. Melting eight pairs again in r²SCAN moved their mean barriers by up to 0.7 eV, and the standard errors leave that out.", "A stack has a gap if r²SCAN gives it over 0.3 eV at its one k-point. The others are averaged in, and the mean is unsound if they are the majority.", "By our own rule, a cell is partly crystallised if its cations' strongest Bragg peak is over half a perfect crystal's. Glassy ones have 0.15 to 0.4 of it, and some lie between.", "The hybrid's gaps of these glasses can miss those of real films by about 2 eV either way. Silica's is 9.9 eV against a measured 8.9 (Afanas'ev and Stesmans, 2000)."], "against_photoemission": "This very pair wasn't compared. In the check's SiO₂ on Si, the insulator's conduction edge over the channel's valence edge is 0.11 eV below the median of 3 series of measurements (whose values span 0.2 eV), and the barrier for holes is 1.13 eV above the median of 5 series of measurements (whose values span 0.5 eV). This design may miss by another amount.", "this_stack": {"electron_barrier_ev": 2.304, "hole_barrier_ev": 5.823, "r2scan_gap_at_one_k_point_ev": 0.67}, "mean_of_all_stacks": {"electron_barrier_ev": null, "hole_barrier_ev": null, "percent_with_a_gap": 40.0}, "partly_crystallised": false, "strongest_bragg_peak_of_the_cations": 0.3, "mean_atom_of_the_channel_faces": {"bonds_to_insulator_anions": 2.188, "bonds_to_insulator_cations": 0.0, "bonds_along_the_face": 0.0, "share_with_under_four_bonds": 0.0}, "largest_force_left_ev_angstrom": 0.097, "quench_ps": 13.8, "structure_from_learned_potential": {"lattice_angstrom": [[10.88, 0.0, 0.0], [0.0, 10.88, 0.0], [0.0, 0.0, 31.976]], "sites_fractional": [["Si", 0.9836, 0.9761, 0.4232], ["Si", 0.2685, 0.2588, 0.4272], ["Si", 0.9954, 0.4671, 0.425], ["Si", 0.2323, 0.7801, 0.4379], ["Si", 0.4761, 0.9476, 0.4308], ["Si", 0.7598, 0.2894, 0.426], ["Si", 0.462, 0.4795, 0.4236], ["Si", 0.7788, 0.7546, 0.4304], ["Si", 0.1274, 0.3589, 0.3814], ["Si", 0.3812, 0.1113, 0.3885], ["Si", 0.1293, 0.8709, 0.3802], ["Si", 0.3698, 0.6192, 0.3792], ["Si", 0.6175, 0.3852, 0.3814], ["Si", 0.8671, 0.128, 0.3867], ["Si", 0.6301, 0.863, 0.3858], ["Si", 0.8888, 0.6223, 0.3851], ["Si", 0.994, 0.2434, 0.3405], ["Si", 0.2544, 0.0014, 0.3412], ["Si", 0.0021, 0.7471, 0.3398], ["Si", 0.2434, 0.495, 0.3396], ["Si", 0.499, 0.2445, 0.3424], ["Si", 0.7447, 0.0001, 0.3427], ["Si", 0.5001, 0.7495, 0.3409], ["Si", 0.7533, 0.5055, 0.3414], ["Si", 0.125, 0.125, 0.2977], ["Si", 0.375, 0.375, 0.2977], ["Si", 0.125, 0.625, 0.2977], ["Si", 0.375, 0.875, 0.2977], ["Si", 0.625, 0.125, 0.2977], ["Si", 0.875, 0.375, 0.2977], ["Si", 0.625, 0.625, 0.2977], ["Si", 0.875, 0.875, 0.2977], ["Si", 0.0, 0.0, 0.2552], ["Si", 0.25, 0.25, 0.2552], ["Si", 0.0, 0.5, 0.2552], ["Si", 0.25, 0.75, 0.2552], ["Si", 0.5, 0.0, 0.2552], ["Si", 0.75, 0.25, 0.2552], ["Si", 0.5, 0.5, 0.2552], ["Si", 0.75, 0.75, 0.2552], ["Si", 0.125, 0.375, 0.2126], ["Si", 0.375, 0.125, 0.2126], ["Si", 0.125, 0.875, 0.2126], ["Si", 0.375, 0.625, 0.2126], ["Si", 0.625, 0.375, 0.2126], ["Si", 0.875, 0.125, 0.2126], ["Si", 0.625, 0.875, 0.2126], ["Si", 0.875, 0.625, 0.2126], ["Si", 0.0, 0.25, 0.1701], ["Si", 0.25, 0.0, 0.1701], ["Si", 0.0, 0.75, 0.1701], ["Si", 0.25, 0.5, 0.1701], ["Si", 0.5, 0.25, 0.1701], ["Si", 0.75, 0.0, 0.1701], ["Si", 0.5, 0.75, 0.1701], ["Si", 0.75, 0.5, 0.1701], ["Si", 0.125, 0.125, 0.1276], ["Si", 0.375, 0.375, 0.1276], ["Si", 0.125, 0.625, 0.1276], ["Si", 0.375, 0.875, 0.1276], ["Si", 0.625, 0.125, 0.1276], ["Si", 0.875, 0.375, 0.1276], ["Si", 0.625, 0.625, 0.1276], ["Si", 0.875, 0.875, 0.1276], ["Si", 0.9907, 0.0158, 0.0871], ["Si", 0.2479, 0.2487, 0.0829], ["Si", 0.0036, 0.497, 0.0837], ["Si", 0.2466, 0.7559, 0.0838], ["Si", 0.4961, 0.0027, 0.0839], ["Si", 0.7476, 0.2539, 0.0857], ["Si", 0.4922, 0.5115, 0.0854], ["Si", 0.7462, 0.7547, 0.0868], ["Si", 0.1289, 0.377, 0.0374], ["Si", 0.3725, 0.1231, 0.0388], ["Si", 0.1193, 0.8972, 0.0479], ["Si", 0.3723, 0.6383, 0.0384], ["Si", 0.6275, 0.3886, 0.0471], ["Si", 0.8676, 0.1356, 0.0399], ["Si", 0.623, 0.8784, 0.0427], ["Si", 0.8795, 0.6344, 0.0471], ["Si", 0.046, 0.2638, 0.9788], ["Si", 0.2126, 0.0265, 0.9974], ["Si", 0.9837, 0.7832, 0.0084], ["Si", 0.282, 0.4769, 0.0004], ["Si", 0.4916, 0.2777, 0.007], ["Si", 0.7746, 0.9769, 0.0038], ["Si", 0.5221, 0.7427, 0.9973], ["Si", 0.7317, 0.5384, 0.0074], ["O", 0.7122, 0.2303, 0.6256], ["Si", 0.7533, 0.6993, 0.7777], ["O", 0.9513, 0.6334, 0.6786], ["O", 0.5, 0.019, 0.9404], ["Si", 0.8301, 0.8267, 0.5261], ["O", 0.8762, 0.8738, 0.9894], ["Si", 0.7548, 0.5074, 0.9152], ["O", 0.4564, 0.6811, 0.6784], ["O", 0.4386, 0.4897, 0.7492], ["Si", 0.6848, 0.1984, 0.5771], ["O", 0.9158, 0.2213, 0.9997], ["Si", 0.3798, 0.3504, 0.7498], ["O", 0.5574, 0.7344, 0.5059], ["O", 0.2367, 0.6327, 0.4477], ["O", 0.6901, 0.2901, 0.4717], ["O", 0.3613, 0.0428, 0.6093], ["Si", 0.1836, 0.1687, 0.5183], ["O", 0.7606, 0.8091, 0.6673], ["O", 0.6268, 0.8756, 0.8851], ["Si", 0.0687, 0.7139, 0.659], ["O", 0.8431, 0.5889, 0.8861], ["Si", 0.0474, 0.3162, 0.879], ["O", 0.0737, 0.7368, 0.9707], ["O", 0.209, 0.6995, 0.6801], ["O", 0.226, 0.6039, 0.5401], ["Si", 0.6346, 0.2711, 0.7441], ["Si", 0.7178, 0.3765, 0.5127], ["Si", 0.2012, 0.7112, 0.5751], ["O", 0.2257, 0.9323, 0.9574], ["Si", 0.2662, 0.2472, 0.8302], ["O", 0.0897, 0.6802, 0.6105], ["O", 0.5, 0.7877, 0.9489], ["Si", 0.5013, 0.8925, 0.9133], ["Si", 0.1129, 0.7143, 0.8591], ["O", 0.8147, 0.153, 0.5568], ["Si", 0.0382, 0.117, 0.8171], ["O", 0.5779, 0.8641, 0.7138], ["O", 0.1099, 0.3627, 0.6597], ["O", 0.1359, 0.1267, 0.6231], ["O", 0.5746, 0.1024, 0.5769], ["O", 0.3072, 0.9708, 0.8004], ["Si", 0.2696, 0.5772, 0.9132], ["O", 0.0661, 0.4826, 0.4695], ["O", 0.5497, 0.3558, 0.8652], ["O", 0.7587, 0.2575, 0.8333], ["O", 0.2104, 0.7723, 0.827], ["O", 0.9159, 0.1808, 0.6696], ["Si", 0.3976, 0.0047, 0.8382], ["O", 0.2003, 0.0235, 0.5209], ["O", 0.9216, 0.1413, 0.7868], ["Si", 0.9243, 0.2531, 0.5486], ["Si", 0.5607, 0.5173, 0.776], ["Ge", 0.13, 0.6135, 0.4948], ["O", 0.3923, 0.3785, 0.9906], ["O", 0.7149, 0.2822, 0.7024], ["O", 0.0691, 0.9713, 0.8176], ["O", 0.6977, 0.7975, 0.8097], ["O", 0.3898, 0.7446, 0.7544], ["Si", 0.6066, 0.6142, 0.4819], ["Si", 0.9069, 0.5565, 0.8419], ["O", 0.3405, 0.3351, 0.7982], ["Si", 0.5709, 0.8795, 0.5166], ["O", 0.2629, 0.2194, 0.5585], ["Si", 0.6544, 0.9137, 0.6723], ["O", 0.8756, 0.8751, 0.4231], ["O", 0.7169, 0.0458, 0.6814], ["O", 0.7089, 0.9171, 0.5299], ["O", 0.359, 0.1455, 0.8505], ["Ge", 0.0294, 0.2404, 0.6371], ["O", 0.0908, 0.8167, 0.8955], ["O", 0.0023, 0.8419, 0.676], ["O", 0.3222, 0.7063, 0.6072], ["O", 0.134, 0.1417, 0.9779], ["O", 0.3693, 0.3667, 0.432], ["O", 0.9739, 0.4233, 0.851], ["O", 0.7616, 0.3626, 0.9042], ["O", 0.6501, 0.4003, 0.7704], ["O", 0.574, 0.233, 0.9671], ["O", 0.3266, 0.2666, 0.6371], ["O", 0.6643, 0.6438, 0.4364], ["O", 0.5378, 0.5588, 0.8236], ["O", 0.0489, 0.0038, 0.4666], ["O", 0.4882, 0.2547, 0.7372], ["Si", 0.6767, 0.2816, 0.8737], ["O", 0.389, 0.5279, 0.8894], ["Si", 0.8809, 0.7631, 0.6923], ["O", 0.1631, 0.8376, 0.5552], ["O", 0.5332, 0.9694, 0.4774], ["Si", 0.657, 0.9171, 0.8371], ["O", 0.1597, 0.586, 0.8795], ["O", 0.8634, 0.3654, 0.523], ["O", 0.8071, 0.579, 0.8026], ["O", 0.3905, 0.9128, 0.8792], ["O", 0.0308, 0.3173, 0.9303], ["O", 0.1425, 0.8006, 0.4797], ["O", 0.7985, 0.5116, 0.9628], ["Ge", 0.2256, 0.6803, 0.7504], ["O", 0.6415, 0.3199, 0.5519], ["Si", 0.4928, 0.9904, 0.5942], ["O", 0.6177, 0.5567, 0.9042], ["O", 0.5621, 0.9232, 0.6334], ["Si", 0.7831, 0.1377, 0.8047], ["O", 0.692, 0.5222, 0.5098], ["O", 0.2742, 0.3423, 0.7156], ["O", 0.8775, 0.3784, 0.4341], ["O", 0.477, 0.8983, 0.5555], ["Si", 0.1674, 0.8066, 0.939], ["O", 0.2287, 0.4976, 0.953], ["O", 0.9965, 0.6712, 0.8318], ["Si", 0.4998, 0.7413, 0.7224], ["O", 0.9949, 0.6516, 0.5222], ["O", 0.1556, 0.8348, 0.7524], ["O", 0.7309, 0.0433, 0.9607], ["O", 0.8021, 0.7556, 0.4819], ["O", 0.6444, 0.1515, 0.8942], ["O", 0.6221, 0.6324, 0.9944], ["O", 0.4895, 0.5277, 0.4706], ["Si", 0.0974, 0.915, 0.5126], ["Si", 0.7669, 0.1825, 0.669], ["Si", 0.3308, 0.6458, 0.6529], ["Si", 0.2732, 0.1615, 0.6053], ["O", 0.9643, 0.3079, 0.5937], ["O", 0.0047, 0.1795, 0.8625], ["O", 0.8155, 0.7341, 0.5655], ["O", 0.3162, 0.4991, 0.6538], ["O", 0.7693, 0.0124, 0.8315], ["O", 0.0404, 0.2023, 0.5243], ["O", 0.9543, 0.9075, 0.5285], ["O", 0.1947, 0.3232, 0.867], ["O", 0.2838, 0.7166, 0.9306], ["O", 0.229, 0.226, 0.4746], ["O", 0.1603, 0.1864, 0.8008], ["O", 0.6833, 0.1501, 0.768], ["O", 0.362, 0.8527, 0.4412], ["O", 0.6191, 0.6458, 0.7518], ["Ge", 0.9055, 0.5943, 0.5665], ["Si", 0.1822, 0.8928, 0.7974], ["Si", 0.2575, 0.3673, 0.6657], ["O", 0.5359, 0.9883, 0.8203], ["Si", 0.5216, 0.5013, 0.8705], ["Si", 0.6138, 0.1129, 0.9415], ["O", 0.8413, 0.7532, 0.742]]}, "structure_after_r2scan": {"lattice_angstrom": [[10.88, 0.0, 0.0], [0.0, 10.88, 0.0], [0.0, 0.0, 31.976]], "sites_fractional": [["Si", 0.9813, 0.977, 0.423], ["Si", 0.2683, 0.257, 0.4266], ["Si", 0.9953, 0.4655, 0.4248], ["Si", 0.2272, 0.781, 0.4367], ["Si", 0.4733, 0.9454, 0.4285], ["Si", 0.7584, 0.2904, 0.4247], ["Si", 0.4599, 0.4797, 0.4228], ["Si", 0.776, 0.7542, 0.4293], ["Si", 0.1271, 0.3575, 0.3817], ["Si", 0.3802, 0.1101, 0.3886], ["Si", 0.1267, 0.8713, 0.3793], ["Si", 0.376, 0.6164, 0.3759], ["Si", 0.6166, 0.3856, 0.3802], ["Si", 0.8661, 0.1287, 0.3859], ["Si", 0.6301, 0.8637, 0.3856], ["Si", 0.8899, 0.6219, 0.3861], ["Si", 0.9941, 0.2437, 0.3402], ["Si", 0.2538, 0.0009, 0.341], ["Si", 0.0003, 0.7454, 0.3397], ["Si", 0.242, 0.4932, 0.3393], ["Si", 0.4976, 0.2439, 0.3419], ["Si", 0.7449, 0.9996, 0.3423], ["Si", 0.5028, 0.7519, 0.3401], ["Si", 0.7549, 0.5065, 0.3413], ["Si", 0.125, 0.125, 0.2977], ["Si", 0.375, 0.375, 0.2977], ["Si", 0.125, 0.625, 0.2977], ["Si", 0.375, 0.875, 0.2977], ["Si", 0.625, 0.125, 0.2977], ["Si", 0.875, 0.375, 0.2977], ["Si", 0.625, 0.625, 0.2977], ["Si", 0.875, 0.875, 0.2977], ["Si", 0.0, 0.0, 0.2552], ["Si", 0.25, 0.25, 0.2552], ["Si", 0.0, 0.5, 0.2552], ["Si", 0.25, 0.75, 0.2552], ["Si", 0.5, 0.0, 0.2552], ["Si", 0.75, 0.25, 0.2552], ["Si", 0.5, 0.5, 0.2552], ["Si", 0.75, 0.75, 0.2552], ["Si", 0.125, 0.375, 0.2126], ["Si", 0.375, 0.125, 0.2126], ["Si", 0.125, 0.875, 0.2126], ["Si", 0.375, 0.625, 0.2126], ["Si", 0.625, 0.375, 0.2126], ["Si", 0.875, 0.125, 0.2126], ["Si", 0.625, 0.875, 0.2126], ["Si", 0.875, 0.625, 0.2126], ["Si", 0.0, 0.25, 0.1701], ["Si", 0.25, 0.0, 0.1701], ["Si", 0.0, 0.75, 0.1701], ["Si", 0.25, 0.5, 0.1701], ["Si", 0.5, 0.25, 0.1701], ["Si", 0.75, 0.0, 0.1701], ["Si", 0.5, 0.75, 0.1701], ["Si", 0.75, 0.5, 0.1701], ["Si", 0.125, 0.125, 0.1276], ["Si", 0.375, 0.375, 0.1276], ["Si", 0.125, 0.625, 0.1276], ["Si", 0.375, 0.875, 0.1276], ["Si", 0.625, 0.125, 0.1276], ["Si", 0.875, 0.375, 0.1276], ["Si", 0.625, 0.625, 0.1276], ["Si", 0.875, 0.875, 0.1276], ["Si", 0.9927, 0.0141, 0.0867], ["Si", 0.2486, 0.2462, 0.0828], ["Si", 0.0048, 0.4952, 0.0837], ["Si", 0.2483, 0.754, 0.0838], ["Si", 0.4978, 0.0003, 0.0837], ["Si", 0.7493, 0.2519, 0.0858], ["Si", 0.4941, 0.5085, 0.0852], ["Si", 0.7483, 0.7518, 0.0865], ["Si", 0.1277, 0.3717, 0.0374], ["Si", 0.3726, 0.119, 0.0384], ["Si", 0.12, 0.8928, 0.0476], ["Si", 0.3715, 0.6327, 0.038], ["Si", 0.6273, 0.3831, 0.0467], ["Si", 0.8667, 0.1308, 0.0402], ["Si", 0.623, 0.8734, 0.0423], ["Si", 0.8805, 0.6302, 0.0461], ["Si", 0.046, 0.2555, 0.979], ["Si", 0.2137, 0.0207, 0.9973], ["Si", 0.984, 0.7804, 0.0081], ["Si", 0.2818, 0.4698, 0.0004], ["Si", 0.491, 0.2731, 0.0062], ["Si", 0.7751, 0.9717, 0.0037], ["Si", 0.5237, 0.7336, 0.9979], ["Si", 0.7322, 0.5315, 0.0074], ["O", 0.707, 0.2264, 0.6246], ["Si", 0.7483, 0.6886, 0.7773], ["O", 0.9426, 0.6241, 0.6768], ["O", 0.4985, 0.008, 0.941], ["Si", 0.8253, 0.8293, 0.5248], ["O", 0.8783, 0.8714, 0.9881], ["Si", 0.7475, 0.4919, 0.9159], ["O", 0.4473, 0.6706, 0.6786], ["O", 0.4345, 0.4794, 0.75], ["Si", 0.6809, 0.1936, 0.5761], ["O", 0.9149, 0.2111, 0.9985], ["Si", 0.3755, 0.3406, 0.7501], ["O", 0.5546, 0.7328, 0.5049], ["O", 0.2246, 0.633, 0.4466], ["O", 0.6876, 0.2887, 0.4704], ["O", 0.3559, 0.0379, 0.6083], ["Si", 0.1814, 0.1703, 0.5181], ["O", 0.7537, 0.7996, 0.6659], ["O", 0.6235, 0.8639, 0.8849], ["Si", 0.0609, 0.7051, 0.6583], ["O", 0.8309, 0.5756, 0.8856], ["Si", 0.0427, 0.307, 0.8792], ["O", 0.0736, 0.7315, 0.9703], ["O", 0.1994, 0.6879, 0.6798], ["O", 0.2181, 0.6032, 0.5393], ["Si", 0.6298, 0.2598, 0.7436], ["Si", 0.7128, 0.3736, 0.5118], ["Si", 0.1944, 0.7092, 0.5747], ["O", 0.2289, 0.9253, 0.9571], ["Si", 0.2613, 0.2359, 0.8303], ["O", 0.0823, 0.6761, 0.6096], ["O", 0.4976, 0.7766, 0.9492], ["Si", 0.4993, 0.8818, 0.914], ["Si", 0.107, 0.7058, 0.8602], ["O", 0.8121, 0.1503, 0.556], ["Si", 0.033, 0.1072, 0.8172], ["O", 0.5721, 0.853, 0.7126], ["O", 0.1028, 0.3527, 0.6607], ["O", 0.1288, 0.1204, 0.6214], ["O", 0.572, 0.0959, 0.577], ["O", 0.3029, 0.9579, 0.8014], ["Si", 0.2653, 0.5679, 0.9129], ["O", 0.0638, 0.4772, 0.47], ["O", 0.5435, 0.3418, 0.8638], ["O", 0.7516, 0.244, 0.8323], ["O", 0.2031, 0.7589, 0.8264], ["O", 0.9091, 0.1708, 0.668], ["Si", 0.394, 0.9933, 0.8388], ["O", 0.1952, 0.025, 0.5222], ["O", 0.9176, 0.1303, 0.7864], ["Si", 0.9208, 0.252, 0.5481], ["Si", 0.5574, 0.5061, 0.7763], ["Ge", 0.1247, 0.6126, 0.4934], ["O", 0.3932, 0.3742, 0.9888], ["O", 0.7084, 0.2711, 0.7017], ["O", 0.0641, 0.9613, 0.8178], ["O", 0.6913, 0.786, 0.8092], ["O", 0.3856, 0.7358, 0.7549], ["Si", 0.6036, 0.6125, 0.481], ["Si", 0.9005, 0.5469, 0.8423], ["O", 0.3357, 0.3235, 0.7983], ["Si", 0.5659, 0.878, 0.5151], ["O", 0.2591, 0.2202, 0.559], ["Si", 0.6469, 0.9039, 0.6708], ["O", 0.8732, 0.8771, 0.423], ["O", 0.709, 0.0365, 0.6791], ["O", 0.7031, 0.9181, 0.5289], ["O", 0.3547, 0.1343, 0.8504], ["Ge", 0.0227, 0.2333, 0.6363], ["O", 0.0916, 0.8121, 0.8954], ["O", 0.9953, 0.8326, 0.6761], ["O", 0.3144, 0.7002, 0.6073], ["O", 0.1353, 0.1345, 0.9764], ["O", 0.3683, 0.3663, 0.4305], ["O", 0.97, 0.4145, 0.8508], ["O", 0.7564, 0.3485, 0.9031], ["O", 0.6464, 0.3895, 0.7695], ["O", 0.5695, 0.2265, 0.9654], ["O", 0.3195, 0.2575, 0.6382], ["O", 0.6624, 0.6411, 0.4359], ["O", 0.5367, 0.5473, 0.8241], ["O", 0.0479, 0.0054, 0.4661], ["O", 0.4828, 0.2443, 0.7371], ["Si", 0.6704, 0.2677, 0.8731], ["O", 0.3806, 0.5156, 0.8872], ["Si", 0.8731, 0.7532, 0.6912], ["O", 0.1557, 0.8368, 0.5559], ["O", 0.5268, 0.9667, 0.4759], ["Si", 0.6526, 0.9054, 0.8371], ["O", 0.1527, 0.577, 0.8801], ["O", 0.8581, 0.3634, 0.5227], ["O", 0.8046, 0.5688, 0.8017], ["O", 0.3885, 0.9023, 0.8797], ["O", 0.0279, 0.3088, 0.9303], ["O", 0.1452, 0.8049, 0.4801], ["O", 0.7961, 0.4952, 0.9628], ["Ge", 0.2217, 0.6717, 0.7521], ["O", 0.6359, 0.3137, 0.5504], ["Si", 0.4871, 0.9847, 0.5932], ["O", 0.6085, 0.538, 0.9058], ["O", 0.553, 0.9127, 0.6323], ["Si", 0.7785, 0.1253, 0.8038], ["O", 0.6874, 0.5194, 0.5092], ["O", 0.2694, 0.3363, 0.7161], ["O", 0.8754, 0.3788, 0.4334], ["O", 0.4709, 0.8952, 0.5539], ["Si", 0.1687, 0.8003, 0.939], ["O", 0.2261, 0.4896, 0.953], ["O", 0.9868, 0.6656, 0.8342], ["Si", 0.4933, 0.7315, 0.7222], ["O", 0.9885, 0.6543, 0.5195], ["O", 0.1518, 0.8257, 0.7526], ["O", 0.7295, 0.0376, 0.9605], ["O", 0.7966, 0.7573, 0.481], ["O", 0.6385, 0.1375, 0.8934], ["O", 0.6259, 0.6264, 0.992], ["O", 0.4849, 0.5277, 0.4698], ["Si", 0.094, 0.9166, 0.5123], ["Si", 0.7601, 0.1737, 0.6675], ["Si", 0.3217, 0.6369, 0.6526], ["Si", 0.2672, 0.1562, 0.6048], ["O", 0.9605, 0.3059, 0.5934], ["O", 0.9991, 0.1709, 0.8622], ["O", 0.8126, 0.7359, 0.5642], ["O", 0.3077, 0.4903, 0.653], ["O", 0.7656, 0.9993, 0.8303], ["O", 0.0381, 0.2061, 0.5232], ["O", 0.9495, 0.9102, 0.5274], ["O", 0.1899, 0.3127, 0.8667], ["O", 0.2824, 0.7079, 0.9292], ["O", 0.2314, 0.2247, 0.4746], ["O", 0.1559, 0.175, 0.8008], ["O", 0.6797, 0.1379, 0.7668], ["O", 0.3618, 0.8453, 0.4373], ["O", 0.6141, 0.6346, 0.7516], ["Ge", 0.8981, 0.594, 0.5635], ["Si", 0.1769, 0.8823, 0.7979], ["Si", 0.2502, 0.359, 0.6662], ["O", 0.5316, 0.9768, 0.8201], ["Si", 0.5154, 0.4869, 0.8706], ["Si", 0.6106, 0.1038, 0.9416], ["O", 0.8337, 0.743, 0.7408]]}, "definitions": "The barrier for holes is the channel's valence edge less the insulator's, and that for electrons is the insulator's conduction edge less the channel's. By our own rule, the glass's valence edge passes over one filled level for every 20 anions, which in oxides usually puts it 0.2 to 0.7 eV under the highest, and with nitrogen can put it further. Its conduction edge passes over up to as many empty levels that are spread over fewer than ten atoms.", "notes_on_the_results": {"why_null": "Most of this design's stacks have no gap, so charge can cross their interfaces and pin the line-up. The mean barriers are left null, as are those of each stack with no gap."}, "run_times": ["r²SCAN and HSE06 on the channel's crystal in our DFT code (8 atoms): 26 s on 16 vCPUs (Intel Xeon).", "melt, quench and vibrations of the glass with PET-MAD, 6 runs (117 atoms): 914 to 1,904 s each on 4 vCPUs (AMD EPYC, Intel Xeon).", "r²SCAN relaxation of the glass in our DFT code, 6 runs (117 atoms): 102 to 720 s each on 16 vCPUs (AMD EPYC, Intel Xeon).", "levels of the glass in our DFT code, once with HSE06 and twice with dielectric-dependent PBE0, 6 runs (117 atoms): 226 to 558 s each on 16 vCPUs (AMD EPYC, Intel Xeon).", "melt and quench of the insulator on the channel with PET-MAD, 10 runs (230 atoms): 551 to 1,317 s each on 16 vCPUs (AMD EPYC, Intel Xeon).", "r²SCAN relaxation of the stack in our DFT code, 10 runs (230 atoms): 90 to 195 s each on 16 vCPUs (AMD EPYC, Intel Xeon)."]}